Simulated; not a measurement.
{"fragment": "Mo(CO)5", "formula": "MoC5O5", "face": "β-Mo₂N(001)", "about": "Part of a network of reactions for the thermal atomic layer deposition of Mo2N on itself. The slab was cut from the crystal at rev-vdW-DF2's lattice (a = 4.244, c = 7.987 Å), and is 10.3 Å thick, with its lowest 67% of atoms held and Mo and N outermost. In rev-vdW-DF2 it had the lowest surface energy of 12 endings with the film's own formula, of 8 low-index faces that aren't polar, each in its smallest cell. In rev-vdW-DF2's tests of this slab with Cl, CO and an adatom, a finer k-mesh than the energies' moved an energy of adsorption by up to 0.03 eV (1.3%), a wider cell (where the site was the same) by 0.01 eV (0.4%), and more held layers by 0.01 eV (0.6%), where the percentages are of those energies' mean size. In rev-vdW-DF2 3.5% of the bulk crystal's phonon modes are imaginary, down to 125i cm⁻¹, so it may distort, though this slab didn't. By that functional's static energies this ending would take up more N wherever the film is stable, so a lone fragment here binds to a face that would probably be partly covered. Vibrations are taken on a rigid slab, so by the reduced mass the stretch of a bond to one of its N, other than H's, can be a quarter or more too low. The film is taken to be this form of the crystal, though it may grow in another, or be amorphous.", "method": "Plane-wave PAW DFT. rev-vdW-DF2 made the structures and vibrations, from starts that learned potentials proposed, and r²SCAN+rVV10, optB88-vdW and RPBE are single points on those structures. optB88-vdW is close kin to rev-vdW-DF2, so their agreement shows little, and RPBE has no dispersion, so it binds large fragments too weakly. A star marks what is adsorbed. Each fragment is alone in its cell on a clean face, where a film that grows is crowded and rough. Energies are electronic, with no zero-point energy unless they say so. The slab is Mo108N54, with its lowest 108 atoms held, in a cell of 1.62 nm² by 27.5 Å, with a dipole correction. Its k-mesh is 2×2 shifted for structures and 2×2 shifted for energies, which are extrapolated from a Gaussian smearing of 0.2 eV. Each energy had a search for lower electronic states. rev-vdW-DF2's also tested for a magnet, and the other methods have spin only where it found one. Free molecules and solids were relaxed in rev-vdW-DF2 too, in cells and meshes of their own, and each method has one cutoff for them and the slab. Atoms count as bonded within 1.22 times the sum of their covalent radii plus 0.1 Å, and hollows of different stacking aren't told apart. Wavenumbers are with the slab held still, so by the reduced mass the stretch of a bond to one of its atoms is too low, by up to about half where that atom is much the lighter.", "search": "The learned potential PET-MAD relaxed 112 starts, which were made by docking it at random sites. It then tried 96 changes to the lowest. Another learned potential relaxed 144 more starts. DFT relaxed 4 of the proposed structures.", "known_errors": ["Against 9 binding energies of H, O and small molecules on Ru, Rh and Ir, derived from measurements, the mean absolute error was 0.33 eV (29% of the mean size) in rev-vdW-DF2, 0.49 (43%) in r²SCAN+rVV10, 0.33 (29%) in optB88-vdW and 0.29 (25%) in RPBE. In rev-vdW-DF2, all of them were too strong. RPBE's error is mostly that of NH₃ and two alkanes, which it binds too weakly or not at all. In rev-vdW-DF2, 7 differences between them of over 0.2 eV (0.61 on average) were 25% off, and 100% had the right sign. So rev-vdW-DF2 missed our pass mark (0.2 eV and 25%, with differences under 50% off and 85% right in sign). Trends between faces are barely tested. No measured case had a halogen, a precursor or a large ligand, or was on Mo or a compound.", "In all 26 whole reactions that were checked against tabulated enthalpies (of metal halides, carbonyls and RuO₄), all four methods put the way from the gaseous precursor to the film too far uphill, by a mean 1.6 to 1.9 eV a molecule (47% to 57% of the mean size). Their spread doesn't show this error, and how it's shared among the steps is unknown.", "A random 75 early fragments were searched again, about three times as hard and from another seed. In rev-vdW-DF2 that found a state over 0.1 eV lower (3% of a mean formation energy) in 6 of them, by at most 0.8 eV. The larger ones among them had had about 50 to 65 starts on PET-MAD, where later ones have 112."], "first_starts_that_became_something_else_on_PET-MAD": {"Mo(CO)4* + CO*": 34, "Mo(CO)3* + 2 CO*": 3}, "formation_energy_eV": {"reaction": "Mo(solid) + 5 CH4(g) + 5 H2O(g) → Mo(CO)5* + 15 H2(g)", "rev-vdW-DF2": 5.66, "r²SCAN+rVV10": 6.55, "optB88-vdW": 5.19, "RPBE": 8.17, "range": "2.98 eV, 47% of their mean size (1.36 eV without RPBE)", "signs": "agree"}, "in_rev-vdW-DF2": {"bonded": "Mo to 4 Mo and 1 N; C to 3 Mo (×2); O to 2 Mo (×2)", "bonds_to_the_slab_Å": {"Mo1–N(s)": [2.15], "Mo1–Mo(s)": [2.79, 2.97, 2.97, 3.19], "C2–Mo(s)": [2.11, 2.12, 2.67], "O3–Mo(s)": [2.18, 2.36], "C8–Mo(s)": [2.11, 2.12, 2.67], "O9–Mo(s)": [2.18, 2.36]}, "own_bonds_Å": {"Mo1–C2": 2.41, "C2–O3": 1.33, "Mo1–C4": 2.0, "C4–O5": 1.17, "Mo1–C6": 2.01, "C6–O7": 1.15, "Mo1–C8": 2.41, "C8–O9": 1.33, "Mo1–C10": 2.0, "C10–O11": 1.17}, "bader_charge_e": -2.26, "bader_charges_e": {"Mo1": 1.26, "C2": -0.1, "O3": -1.1, "C4": 0.7, "O5": -1.14, "C6": 0.84, "O7": -1.1, "C8": -0.1, "O9": -1.1, "C10": 0.7, "O11": -1.14}, "work_function_eV": {"clean": 4.16, "with_it": 4.92}, "d_band_centre_of_the_bonded_atoms_when_clean_eV": -0.31, "largest_move_of_a_slab_atom_Å": 0.36, "wavenumbers_cm-1": "24 37 38 67 80 85 119 121 190 230 241 265 309 336 346 383 386 406 425 436 451 456 471 477 486 516 520 548 1089 1097 1876 1895 1987", "poses_and_their_eV_above_it_on_the_structures_mesh": [["Mo to 4 Mo and 1 N; C to 3 Mo (×2); O to 2 Mo (×2)", 0.0], ["Mo to 4 Mo and 1 N; C to 2 Mo (×2); O to 2 Mo (×2)", 0.09]], "structure_Å": "Mo1 0.00 0.00 1.78; C2 -1.67 1.53 0.95; O3 -2.56 2.44 1.37; C4 -1.39 -1.27 2.46; O5 -2.14 -2.01 2.96; C6 0.01 0.89 3.58; O7 0.01 1.46 4.59; C8 1.67 1.53 0.95; O9 2.56 2.43 1.36; C10 1.38 -1.28 2.46; O11 2.12 -2.03 2.96; Mo(s) 0.00 -2.37 -0.36; Mo(s) 0.00 1.89 -0.28; N(s) 0.00 -0.32 -0.35; Mo(s) 2.20 -0.17 -0.21; Mo(s) -2.20 -0.17 -0.21; Mo(s) -2.16 3.87 -0.22; Mo(s) -4.17 1.89 -0.28; Mo(s) 2.16 3.87 -0.22; Mo(s) 4.17 1.89 -0.28"}, "run_times": ["a search for a fragment's poses with the learned potential PET-MAD (173 atoms): 4,161 s on 16 vCPUs (AMD EPYC).", "relaxations with a learned potential, and not DFT (173 atoms): 48 s on one shared H100.", "rev-vdW-DF2 relaxation of a slab, 5 runs (162 to 173 atoms): 446 to 1,276 s each on 16 vCPUs (AMD EPYC, Intel Xeon).", "rev-vdW-DF2 single point on a slab, with a search for lower electronic states, 4 runs (162 to 173 atoms): 73 to 843 s each on 16 vCPUs (AMD EPYC, Intel Xeon).", "r²SCAN+rVV10 single point on a slab, with a search for lower electronic states, 2 runs (162 to 173 atoms): 229 to 331 s each on 16 vCPUs (AMD EPYC).", "optB88-vdW single point on a slab, with a search for lower electronic states, 2 runs (162 to 173 atoms): 88 to 109 s each on 16 vCPUs (AMD EPYC, Intel Xeon).", "RPBE single point on a slab, with a search for lower electronic states, 2 runs (162 to 173 atoms): 68 to 97 s each on 16 vCPUs (AMD EPYC).", "rev-vdW-DF2 force constants of an adsorbate by finite differences in the DFT code, 2 runs (173 atoms): 3,834 to 4,988 s each on 16 vCPUs (Intel Xeon)."]}